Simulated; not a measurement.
{"formula": "Ca3MgO4", "space_group": "Cmmm", "property": "point defect", "of": {"defect": "Mg on Ca's site", "site": ["Ca", "4f", 0.25, 0.25, 0.5]}, "method": {"name": "HSE06 supercell at one k-point, with the atoms held where r²SCAN left them after a search in PBEsol, and corrected for its size", "program": "VASP 6.6.1, with our DFT code for the band gap and the permittivities, and pydefect 0.10.1 for the correction"}, "notes": ["An electron that might trap itself beside it wasn't sought.", "The remaining notes are on the crystal's structure and ground state.", "The gap in r²SCAN is typically 20 to 30% too narrow, by our tests."], "caution": "Some of these results are doubtful; see the notes after them.", "structure": {"cell": {"a": 6.602, "b": 9.329, "c": 3.302}, "sites": [["Ca", "2a", 0, 0, 0], ["Ca", "4f", 0.25, 0.25, 0.5], ["Mg", "2b", 0.5, 0, 0], ["O", "4h", 0.2641, 0, 0.5], ["O", "4i", 0, 0.2577, 0]], "relaxed_in": "r²SCAN", "starting_structure": "a calculated one from the Alexandria database"}, "values": {"stable_charges": null, "transition_levels": null}, "ground_state": {"method": "r²SCAN", "program": "our DFT code", "energy_above_hull_meV_per_atom": 85, "magnetic_order": "none"}, "notes_on_the_results": {"notes": ["Charges from +2 to −2 were calculated, in a supercell of 72 atoms whose images lie 9.9 Å apart. There, at one mean-value k-point, away from Γ, VASP relaxed 18 defect structures with PBEsol, and then, with r²SCAN, the best at each charge that the defect held. A relaxation stops, often at its first step in the second functional, once it is predicted to gain under 4 meV more in the first or 8 meV in the second, and that gain is counted. One that runs out of steps may have up to 50 meV left. The size correction (after Kumagai and Oba) uses a static permittivity of 16.3 to 19.0 by axis. Of two sites it is on the one that is lowest at a charge of 0, by 0.34 eV in PBEsol. Its other charges were started only there, and on another site its levels may differ.", "VASP then ran HSE06 on two of the defect's structures and on the perfect cell, with the atoms held. Those are the states that were stable in r²SCAN or might become so, and the hybrid hasn't tested any other charge. The valence-band top is the perfect cell's highest level, moved by r²SCAN's step from its k-point to the true top, and the gap of 5.6 eV is HSE06's by our DFT code.", "Its levels in HSE06 aren't settled, since the study in r²SCAN, with self-interaction taken out, traps a hole on it, and the hybrid binds it less than that study does, and by under 0.6 eV if at all, on a structure from that study.", "Counting from the valence-band top, the study from r²SCAN's energies, in the same gap, has (+1/0) at 0.44 eV. That study's energy at a charge of +1 isn't plain r²SCAN's, whose self-interaction tends to spread a carrier. The trapped hole's energy is taken from its orbital, as calculated in the same structure without that carrier. Not all of that study's levels are settled.", "These further numbers aren't settled. By HSE06's own states, at +1 and 0, (+1/0) lies 0.03 eV inside the valence band, and the charge is 0 throughout the gap."], "on_the_method": {"known_error": "This sort of defect wasn't checked systematically, but donors' levels deeper than 0.1 eV were 0.3 eV from measured ones on average, and anion vacancies' 0.5 eV."}}, "run_times": {"this_property": ["Our DFT code, r²SCAN single point (8 atoms, 96 k-points): 4 s on 4 vCPUs (AMD EPYC).", "Our DFT code, HSE06 single point with band energies (8 atoms, 54 k-points, bands at 1 k-point): 13 s on 16 vCPUs (AMD EPYC).", "Our DFT code, r²SCAN single point with band energies (8 atoms, 225 k-points, bands at 4 k-points): 6 s on 4 vCPUs (AMD EPYC).", "Our DFT code, r²SCAN DFPT Γ-point phonons, permittivity and Born charges with their ground state (8 atoms, 96 k-points, further k-points of its own for the field's response): 14 s on 16 vCPUs (AMD EPYC).", "pydefect, finite-size charge corrections, 19 runs: 2 to 6 s each on 4 vCPUs (AMD EPYC), summing to 54 s.", "Its runs, timed or not, include those on the perfect crystal, and the semilocal search for the defect's structures."]}}